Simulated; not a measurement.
{"formula": "MnC2O4·2H2O", "space_group": "C2/c", "property": "electronic permittivity and Born charges", "method": {"name": "HSE06 perturbation theory, with the ions held, on the structure from r²SCAN+U+rVV10 (U = 1.7 eV on Mn), in its magnetic order and averaged over that order's domains", "program": "dft", "known_error": "In our tests of HSE06 on 15 magnetic insulators, beside four in which it gave no value or didn't finish, the electronic permittivity was typically 6% from the measured one, and no crystal's mean error was much over 10%, except in two compounds of Eu, whose values were 20 and 51% too high, but no tested crystal was molecular or hydrogen-bonded or was made of layers or chains."}, "notes": ["The indices and the reflectance, at normal incidence, hold well below the gap and above the vibrations, and the polarisability is by Clausius and Mossotti's relation. A single permittivity is a mean over directions, and the single index and the reflectance follow from the mean electronic permittivity. The principal indices are listed lowest first, and the birefringence is their spread.", "Tensors have x along a and y in the plane of a and b, and a Born tensor is that of the atom at its site's listed position, with a row for each direction of the field. An element's sites are numbered in the structure's order.", "The structure's stability wasn't tested in HSE06.", "The remaining notes are on the crystal's structure and ground state.", "In our tests on oxides of divalent Mn or Ni, the gap in r²SCAN with a U was mostly too narrow, by up to 1.8 eV.", "r²SCAN+U+rVV10 can choose the wrong magnetic order, or give one to a crystal that really has none."], "structure": {"cell": {"a": 11.062, "b": 5.664, "c": 9.366, "beta": 124.23}, "sites": [["Mn", "4e", 0, 0.0549, 0.25], ["H", "8f", 0.1774, 0.1636, 0.1474], ["H", "8f", 0.2236, 0.3822, 0.6508], ["C", "8f", 0.0513, 0.444, 0.8503], ["O", "8f", 0.0884, 0.3589, 0.4245], ["O", "8f", 0.0892, 0.2464, 0.9229], ["O", "8f", 0.1929, 0.0577, 0.2388]], "relaxed_in": "r²SCAN+U+rVV10 (U = 1.7 eV on Mn)", "starting_structure": "a measured one from the Crystallography Open Database"}, "values": {"electronic_permittivity": 2.51, "refractive_index": 1.58, "principal_refractive_indices": [1.46, 1.588, 1.693], "birefringence": 0.233, "reflectance_below_the_gap": 0.051, "electronic_polarisability_Å3_per_formula_unit": 9.68, "electronic_permittivity_tensor": [[2.13, 0, 0.02], [0, 2.87, 0], [0.02, 0, 2.52]], "born_charges_e": [{"site": "Mn", "mean": 2.37, "tensor": [[2.21, 0, -0.01], [0, 3.18, 0], [0.02, 0, 1.7]]}, {"site": "H1", "mean": 0.61, "tensor": [[0.38, 0.03, -0.14], [-0.01, 0.5, -0.33], [-0.14, -0.27, 0.95]]}, {"site": "H2", "mean": 0.61, "tensor": [[0.4, -0.02, 0.2], [-0.08, 0.32, -0.13], [0.2, 0.06, 1.12]]}, {"site": "C", "mean": 1.57, "tensor": [[0.48, 0.04, 0.04], [-0.04, 3.02, 0.04], [0.02, 0.02, 1.2]]}, {"site": "O1", "mean": -1.42, "tensor": [[-0.59, 0.01, -0.11], [0.04, -2.25, 0.52], [-0.07, 0.11, -1.42]]}, {"site": "O2", "mean": -1.41, "tensor": [[-0.56, -0.02, 0.03], [0.07, -2.33, 0.58], [0, 0.19, -1.35]]}, {"site": "O3", "mean": -1.14, "tensor": [[-1.21, 0.03, -0.02], [0.07, -0.86, 0.23], [-0.02, 0.11, -1.35]]}]}, "ground_state": {"method": "r²SCAN+U+rVV10", "program": "dft", "energy_above_hull_meV_per_atom": 49, "magnetic_order": "antiferromagnetic"}, "notes_on_the_results": {"notes": ["The remaining notes are on the crystal's structure and ground state.", "Its volume ends 7% smaller than in the measured structure from which it began. The calculation leaves out thermal and zero-point expansion."]}, "run_times": {"this_property": ["HSE06 single point (52 atoms, 12 k-points, spin-polarised): 39 s on 16 vCPUs (AMD EPYC).", "HSE06 DFPT permittivity and Born charges with their ground state (52 atoms, 12 k-points, further k-points of its own for the field's response, spin-polarised): 7.1 min on 32 vCPUs (AMD EPYC).", "Together these used 4.0 vCPU-hours."]}}